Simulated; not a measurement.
{"formula": "BaMgB2O5", "space_group": "C2", "property": "elastic stiffness", "method": {"name": "r²SCAN, from the stresses under strains of about 1% with the atoms relaxed, at 0 K", "program": "dft", "known_error": "In our tests of r²SCAN on semiconductors and insulators without moments, the bulk modulus was typically 6% from the measured one (167 crystals), and the shear modulus 4%, mostly too high (57)."}, "notes": ["The constants are the independent ones, in Voigt's notation, with x along a and y in the plane of a and b.", "The first three moduli are a polycrystal's, as Hill's means of Reuss's and Voigt's bounds, and they give the sound speeds and the Debye temperature. The hydrostatic bulk modulus is a single crystal's, in the limit of zero pressure. The minimum conductivity is Cahill's estimate of what vibrations alone would carry in the same solid fully disordered, at high temperature, and isn't the crystal's.", "An elastically stable crystal can still have unstable vibrations.", "The remaining notes are on the crystal's structure and ground state.", "The gap in r²SCAN is typically 20 to 30% too narrow, by our tests."], "caution": "Some of these results are doubtful; see the notes after them.", "values": {"bulk_modulus_GPa": 59.3, "shear_modulus_GPa": 27.4, "young_modulus_GPa": 71.3, "poisson_ratio": 0.3, "elastically_stable": true, "elastic_constants_GPa": {"C11": 143, "C12": 28.9, "C13": 53.2, "C22": 174, "C23": 28.8, "C33": 57.3, "C44": 13.7, "C55": 31.9, "C66": 32.5, "C15": -22.3, "C25": 3.1, "C35": 1.9, "C46": 0.7}, "density_g_per_cm3": 3.7, "hydrostatic_bulk_modulus_GPa": 52.5, "bulk_modulus_bounds_GPa": [52.5, 66.2], "shear_modulus_bounds_GPa": [21.7, 33.2], "universal_anisotropy_index": 2.9, "bulk_over_shear_modulus": 2.16, "young_moduli_along_x_y_z_GPa": [75.1, 159, 32.4], "linear_compressibilities_along_x_y_z_per_TPa": [0.46, 3.12, 15.5], "longitudinal_sound_speed_km_per_s": 5.09, "transverse_sound_speed_km_per_s": 2.72, "mean_sound_speed_km_per_s": 3.04, "debye_temperature_K": 384, "minimum_lattice_thermal_conductivity_W_per_m_K": 1.1}, "structure": {"cell": {"a": 6.405, "b": 9.217, "c": 4.037, "beta": 97.75}, "sites": [["Ba", "2a", 0, 0, 0], ["Mg", "2b", 0, 0.4032, 0.5], ["B", "4c", 0.1725, 0.6931, 0.3741], ["O", "2b", 0, 0.7618, 0.5], ["O", "4c", 0.1979, 0.2793, 0.7798], ["O", "4c", 0.2067, 0.5485, 0.4127]], "relaxed_in": "r²SCAN", "starting_structure": "a calculated one, made by putting other elements into a structure from the Materials Project or the Crystallography Open Database and relaxing it with the learned potential PET-OMat"}, "ground_state": {"method": "r²SCAN", "program": "dft", "energy_above_hull_meV_per_atom": 25, "magnetic_order": "none"}, "notes_on_the_results": {"notes": ["The crystal is so anisotropic that its polycrystal's shear modulus, and what follows from that, is only a rough guide.", "The remaining notes are on the crystal's structure and ground state.", "The crystal lies 25 meV per atom above another structure of this formula, one built by analogy with a form of SrMgB₂O₅, in space group P2_1/c."]}, "run_times": {"this_property": ["r²SCAN relaxation in a fixed cell for the elastic constants, 9 runs (9 atoms, 175 k-points): from 7 s to 25 s (both of those: 5 steps) on 16 vCPUs, summing to 2.7 min."]}}